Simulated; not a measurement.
{"formula": "LaCuGa3", "space_group": "I4mm", "property": "Raman spectrum", "method": {"name": "harmonic modes at Γ, from force constants by perturbation theory in r²SCAN", "program": "The DFT code, with our own scripts for the modes and their symmetries", "known_error": "In our tests on 8 metals, half of 23 measured Raman lines were met within 2.1%, but three were 13 to 15% off."}, "notes": ["The lines' areas aren't calculated.", "The k-points can move a metal's low modes far: in our tests a denser mesh raised one by half in one metal, and made a large imaginary one real in another."], "caution": "Some of these results are doubtful; see the notes after them.", "values": {"lines_allowed_by_symmetry": 8, "strongest_line_cm-1": null, "strongest_line_percent_of_area": null, "strongest_line_efficiency_1e-9_per_cm_per_sr": null, "total_efficiency_1e-9_per_cm_per_sr": null, "lines": [{"frequency_cm-1": 78, "symmetry": "E", "kinetic_energy_and_motion": "Ga 59%, Cu 33%"}, {"frequency_cm-1": 95, "symmetry": "A1", "kinetic_energy_and_motion": "La 61%, Ga 23%, Cu 16%"}, {"frequency_cm-1": 122, "symmetry": "E", "kinetic_energy_and_motion": "La 52%, Ga 48%"}, {"frequency_cm-1": 138, "symmetry": "B1", "kinetic_energy_and_motion": "Ga 100%"}, {"frequency_cm-1": 167, "symmetry": "E", "kinetic_energy_and_motion": "Ga 88%"}, {"frequency_cm-1": 192, "symmetry": "A1", "kinetic_energy_and_motion": "Ga 73%, Cu 21%"}, {"frequency_cm-1": 212, "symmetry": "E", "kinetic_energy_and_motion": "Ga 54%, Cu 46%"}, {"frequency_cm-1": 222, "symmetry": "A1", "kinetic_energy_and_motion": "Ga 53%, Cu 47%"}], "optical_modes_by_where_symmetry_allows_them": {"Raman": "B1", "Raman and infrared": "3A1 + 4E"}}, "structure": {"cell": {"a": 4.275, "c": 10.422}, "sites": [["La", "2a", 0, 0, 0], ["Cu", "2a", 0, 0, 0.3644], ["Ga", "2a", 0, 0, 0.5962], ["Ga", "4b", 0, 0.5, 0.2494]], "relaxed_in": "r²SCAN", "starting_structure": "a measured one from the Crystallography Open Database"}, "ground_state": {"method": "r²SCAN", "program": "dft", "energy_above_hull_meV_per_atom": 0, "magnetic_order": "none"}, "notes_on_the_results": {"notes": ["In r²SCAN the crystal has no gap, so any laser would be in resonance.", "A separate calculation of its harmonic spectrum, by frozen waves, found no imaginary mode at its own wavevectors.", "The remaining notes are on the crystal's structure and ground state.", "Learned potentials relaxed some other structures of this formula and put them higher, and DFT didn't calculate them, so one may still be lower."]}, "run_times": {"this_property": ["r²SCAN DFPT Γ-point phonons with their ground state (5 atoms, 972 k-points): 5.7 min on 16 vCPUs (AMD EPYC)."]}}